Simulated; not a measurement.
{"formula": "Li2CuCl4", "space_group": "C2/m", "property": "refractive index and optical absorption", "method": {"name": "r²SCAN by independent particles, moved to HSE06's gap, without excitons, local fields, phonons or spin–orbit coupling", "program": "dft", "known_error": "We have no test on magnets, and in our tests on 54 other crystals with direct gaps over 1.2 eV, it missed the refractive index measured below the gap by 3% on average."}, "notes": ["The onsets share the error of HSE06's gap. In our tests on 44 magnetic insulators of 3d metals, HSE06 missed the measured gap, mostly an edge of absorption, by 0.7 eV on average, and was usually too wide.", "The remaining notes are on the crystal's structure and ground state.", "r²SCAN can choose the wrong magnetic order, or give one to a crystal that really has none."], "caution": "Some of these results are doubtful; see the notes after them.", "values": {"refractive_index_at_long_wavelengths": 1.8, "electronic_permittivity": 3.25, "refractive_index_at_589_nm": 1.86, "refractive_index_at_589_nm_by_polarisation": {"at 42° from c": 1.72, "along b": 1.91, "at 46° from a": 1.94}, "birefringence_at_long_wavelengths": 0.175, "birefringence_at_589_nm": 0.222, "abbe_number": 15, "onset_of_direct_absorption_at_1_per_μm_eV": 3.1, "onset_above_band_gap_eV": 0.12, "onset_of_direct_absorption_at_10_per_μm_eV": 3.29, "direct_absorption_at_589_nm_per_μm": 0, "efficiency_of_an_ideal_solar_cell_0.5_μm_thick_by_direct_absorption_percent": 3.3}, "structure": {"cell": {"a": 7.344, "b": 9.912, "c": 3.689, "beta": 93.83}, "sites": [["Li", "4e", 0.25, 0.25, 0], ["Cu", "2c", 0, 0, 0.5], ["Cl", "4h", 0, 0.2345, 0.5], ["Cl", "4i", 0.2387, 0, 0.9345]], "relaxed_in": "r²SCAN", "starting_structure": "a calculated one, made by putting other elements into a structure from the Materials Project or the Crystallography Open Database and relaxing it with the learned potential PET-OMat"}, "ground_state": {"method": "r²SCAN", "program": "dft", "energy_above_hull_meV_per_atom": 12, "magnetic_order": "antiferromagnetic"}, "notes_on_the_results": {"notes": ["Every transition is moved up by 1.87 eV, which makes the least direct gap 3.07 eV, as in HSE06. The band gap in HSE06 is 2.98 eV, and without phonons nothing is absorbed between the two.", "The transition across r²SCAN's least direct gap is forbidden or nearly so: its Kane energy 2|p|²/m is under 0.01 eV. No transition at that point up to 3.0 eV higher has a mean Kane energy of 1 eV.", "The polarisations' onsets lie close together: their spread, from where one reaches 1 per μm to where all do, is 0.03 eV.", "Up to 10 eV, the mean ε₂, smoothed by 0.1 eV, has peaks of 1.5 at 3.4 eV, 1.8 at 4.5 eV, 1.6 at 5.9 eV and 0.55 at 6.7 eV.", "Sunlight (AM1.5G) offers 2.0 mA/cm² above the band gap of 2.98 eV, of which a film 500 nm thick on a mirror, with no reflection at its front, absorbs 1.3 by direct transitions. With only the radiative loss of a perfect absorber with that gap, a film's efficiency would be 3.3%. That is as uncertain as the absorption near the edge.", "The shift exceeds the gap that it corrects, so the strength of the absorption near the edge is uncertain. Where that absorption is strong, the index is uncertain too, even at long wavelengths. In a magnet one shift for all transitions is crude, and those within an ion's own shell, which colour many such crystals, are missing.", "The remaining notes are on the crystal's structure and ground state.", "Without a U, the gap in r²SCAN of a compound with moments on an open d shell can be several times too narrow."]}, "run_times": {"this_property": ["HSE06 single point with band energies (14 atoms, 30 k-points, bands at 6 k-points, spin-polarised): 35 s on 16 vCPUs (Intel Xeon).", "r²SCAN single point with independent-particle optics (14 atoms, 150 k-points, 75-point k-mesh for the optics, 106 bands, k·p interpolation between the k-points, spin-polarised): 27 s on 16 vCPUs (AMD EPYC).", "r²SCAN single point with independent-particle optics (14 atoms, 150 k-points, 1 k-point for the optics, 20 empty bands, spin-polarised): 12 s on 16 vCPUs (AMD EPYC).", "Together these used 20 vCPU-minutes."]}}